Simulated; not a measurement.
{"formula": "K2CdNp3O12", "space_group": "C2/m", "property": "relaxed structure and formation energy", "method": {"name": "r²SCAN", "program": "dft", "known_error": "On compounds of Pa to Cm in our tests, with or without rVV10, it missed over 50 measured formation enthalpies by 0.07 to 0.08 eV per atom and 147 volumes by 2.2% on average."}, "notes": ["A learned potential took the relaxation's first steps, and DFT finished it. No distortion of lower symmetry was looked for, except any that an order of spins or orbitals brings, so the crystal may be unstable against one.", "The values with spin–orbit coupling rest on a further run, with no atom moved and the spins started along c. All the others leave it out. With Pa to Cm we haven't tested the coupling's effect on the formation energy against measurement, and it can differ much between functionals and between programs.", "The hull is built from a list of measured and predicted phases of these elements, in the same method. Most of those were relaxed by a learned potential and then loosely by DFT, which in a few left the potential's cell as it was.", "In our tests the cohesive energies of Th to Cm missed by up to 1 eV per atom.", "A label such as Np1 counts that element's sites, in the structure's order.", "The formation energy is relative to bcc K, hcp Cd, α-Np and O₂ molecules.", "Our list of phases has no other structure of this formula, so none was compared.", "A partly filled 5f shell has several states in r²SCAN, and a calculation can end in one that is up to 0.1 eV per atom above the lowest, with another gap and another ranking of the magnetic orders. An order of the 5f electrons can distort a crystal far more here than it really does: in our tests it strained a cubic one by 3.5%.", "The moments on neptunium are the spins alone, without the orbital moment, which opposes the spin and is usually as large or larger. The real moments on neptunium, and their order, may be quite different, or they may vanish.", "Neptunium has no stable isotope, so this crystal is radioactive.", "Its gap is called direct or indirect in the zone of the magnetic cell, which is twice as large as the crystal's primitive cell and folds its bands. r²SCAN puts the filled 5f levels of neptunium too high and the empty ones too low, so the real gap may be much wider than r²SCAN's, as it was by 1.5 to 2 eV in our tests of three dioxides.", "Its band edges weren't searched for again with spin–orbit coupling, so its gap with that may be too wide. Its two gaps alone don't show whether spin–orbit coupling has inverted the bands.", "With spin–orbit coupling a gap in r²SCAN is usually too narrow, unless the bands are inverted, so it needn't be nearer the real one than the gap without.", "r²SCAN can choose the wrong magnetic order, or give one to a crystal that really has none."], "caution": "Some of these results are doubtful; see the notes after them.", "values": {"formation_energy_eV_per_atom": -2.51, "energy_above_hull_meV_per_atom": 86, "cohesive_energy_eV_per_atom": 5.28, "band_gap_eV": 0.67, "gap_is_direct": true, "least_direct_gap_eV": 0.67, "density_g_per_cm3": 5.41, "volume_Å3_per_atom": 18.65, "magnetic_order": "antiferromagnetic", "kind_of_order_is_decided_in_this_method": false, "net_moment_μB_per_formula_unit": 0.0, "formation_energy_with_spin_orbit_eV_per_atom": -2.563, "band_gap_with_spin_orbit_eV": 0.44, "dimensions_of_bonding": 3, "is_polar": false, "nearest_neighbours_Å": {"Np–O": 1.87, "Cd–O": 2.25, "K–O": 2.85}, "neighbours": {"K": "6 O at 2.85 to 3.03 Å", "Cd": "6 O (2 at 2.25 and 4 at 2.28 Å) [CdO₆ octahedron, angles 83 to 97°]", "Np1": "6 O (2 at 1.88 and 4 at 2.17 Å, the nearest two 180° apart) [NpO₆ octahedron, uneven bonds]", "Np2": "6 O (2 at 1.87, 2 at 2.06 and 2 at 2.11 Å) [NpO₆ octahedron, uneven bonds, angles 87 to 93°]", "O1 and O4": "1 Np at 1.87 to 1.88 Å, 1 Cd at 2.25 to 2.28 Å and 1 K at 2.85 to 3.03 Å", "O2 and O3": "2 Np at 2.06 to 2.17 Å (142 to 143° apart) and 1 K at 2.95 to 3.00 Å"}, "shortest_distances_of_other_pairs_Å": {"K–Np": 3.74, "Cd–Np": 3.78, "K–Cd": 3.81, "Np–Np": 3.99}, "lowest_mixture_of_other_formulas": [{"formula": "K2Np2O7", "space_group": "Imma", "share_of_atoms": 0.611, "formation_energy_eV_per_atom": -2.895, "structure_is_from": "Alexandria"}, {"formula": "CdNpO4", "space_group": "Cmmm", "share_of_atoms": 0.333, "formation_energy_eV_per_atom": -2.478, "structure_is_by_analogy": true}, {"formula": "O2", "space_group": "C2/m", "share_of_atoms": 0.056, "formation_energy_eV_per_atom": -0.028, "structure_is_from": "the Materials Project"}], "energy_above_that_mixture_meV_per_atom": 86}, "structure": {"cell": {"a": 13.118, "b": 7.98, "c": 7.558, "beta": 121.93}, "sites": [["K", "4i", 0.3209, 0, 0.4703], ["Cd", "2a", 0, 0, 0], ["Np", "2c", 0, 0, 0.5], ["Np", "4e", 0.25, 0.25, 0], ["O", "4i", 0.0741, 0, 0.345], ["O", "4i", 0.3097, 0, 0.0695], ["O", "8j", 0.1215, 0.1966, 0.6948], ["O", "8j", 0.1439, 0.1984, 0.086]], "relaxed_in": "r²SCAN", "before_relaxation": {"source": "a calculated one from the Alexandria database", "space_group": "R-3m", "cell": {"a": 8.015, "c": 18.17}, "sites": [["K", "6c", 0, 0, 0.3575], ["Cd", "3a", 0, 0, 0], ["Np", "9d", 0.5, 0, 0.5], ["O", "18h", 0.1263, 0.8737, 0.1811], ["O", "18h", 0.1448, 0.8552, 0.9367]]}}, "notes_on_the_results": {"notes": ["The crystal's relaxation began in space group R-3m with 18 atoms in the primitive cell, and didn't keep that symmetry.", "Through its 6 O, Cd shares corners with 6 Np. Through its 6 O, each Np shares corners with 2 Cd and 4 Np (Np–O–Np 142 to 143°). That count leaves out K.", "The magnetic order is undecided, since a last start reached a state below the one that is given, and no other orders were tried there.", "Relaxed from the opposed order's symmetrised structure and larger moments, the crystal reaches a state with parallel spins that lies 0.2 meV per magnetic atom below the state that is given, with a gap of about 0.7 eV. So it would distort, and the values are the undistorted crystal's."]}, "run_times": {"relaxation_and_ground_state": ["The learned potential PET-OMat, first guess at the structure, which DFT may not use (18 atoms): 13 s on 4 vCPUs (AMD EPYC).", "r²SCAN single point, 5 runs (18 atoms): from 21 s (108 k-points, light settings) to 1.8 min (3×3×3 k-mesh, spin-polarised) on 4 vCPUs, summing to 4.1 min.", "r²SCAN single point, 32 runs (spin-polarised): from 9 s (36 atoms, 49 k-points, light settings) to 16 min (36 atoms, 54 k-points, light settings) on 16 vCPUs, summing to 77 min.", "r²SCAN relaxation, 11 runs (spin-polarised): from 68 s (18 atoms, 5×5×5 k-mesh, 5 steps) to 72 min (36 atoms, 60 k-points, 24 steps) on 16 vCPUs, summing to 3.7 h.", "r²SCAN single point with band energies, 3 runs (36 atoms, spin-polarised): from 2.9 min (24 k-points, bands at 14 k-points) to 8.9 min (60 k-points, bands at 92 k-points) on 16 vCPUs (Intel Xeon), summing to 17 min.", "r²SCAN+SOC single point with band energies (36 atoms, 24 k-points, bands at 14 k-points): 22 min on 16 vCPUs (Intel Xeon).", "Together these used 90 vCPU-hours."]}}